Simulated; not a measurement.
{"formula": "La2Pt4CuAl3", "space_group": "P-4m2", "property": "Bader charges", "method": {"name": "r²SCAN, with Bader's analysis of the density", "program": "our DFT code", "known_error": "In our tests on over 100 crystals, our DFT code's and VASP's mean charges of an element differed by 0.01 e in the median, and by about 0.3 e at most, in perchlorates, where our DFT code's match a calculation with all the electrons."}, "notes": ["Sites are numbered by element in the order of the structure's list, and are given only where an element's atoms differ by 0.05 e or more.", "A Bader charge is not an oxidation state: in a salt it's usually smaller, and in an alloy it also counts how the atoms share the space.", "Our own script averages the atoms' charges, and gives any maximum of the density on a bond between two like atoms of a non-metal or metalloid to those atoms.", "Electrons between the atoms, as in an electride, count as an atom's unless the density has a maximum there.", "The values leave out spin–orbit coupling."], "values": {"mean_charges_e": {"La": 1.64, "Pt": -2.18, "Cu": 0.02, "Al": 1.81}, "charges_of_unlike_sites_e": {"Pt1": -1.97, "Pt2": -1.98, "Pt3": -2.39, "Al1": 1.65, "Al2": 1.89}, "mean_basin_volumes_Å3": {"La": 20.9, "Pt": 28.5, "Cu": 14.0, "Al": 7.3}}, "structure": {"cell": {"a": 4.251, "c": 10.614}, "sites": [["La", "2g", 0, 0.5, 0.2568], ["Pt", "1a", 0, 0, 0], ["Pt", "1b", 0.5, 0.5, 0], ["Pt", "2g", 0, 0.5, 0.6375], ["Cu", "1c", 0.5, 0.5, 0.5], ["Al", "1d", 0, 0, 0.5], ["Al", "2g", 0, 0.5, 0.8753]], "relaxed_in": "r²SCAN", "starting_structure": "a calculated one from the Alexandria database"}, "ground_state": {"method": "r²SCAN", "program": "our DFT code", "energy_above_hull_meV_per_atom": 33, "magnetic_order": "none"}, "run_times": {"this_property": ["Our DFT code, r²SCAN single point with Bader charges (10 atoms, 432 k-points): 42 s on 4 vCPUs (AMD EPYC)."]}}